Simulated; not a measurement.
{"formula": "PbSn3Se4", "space_group": "Cmmm", "property": "relaxed structure and formation energy", "method": {"name": "r²SCAN+rVV10", "program": "dft"}, "notes": ["A learned potential took the relaxation's first steps, and DFT finished it. No distortion of lower symmetry was looked for, except any that an order of spins or orbitals brings, so the crystal may be unstable against one.", "The values with spin–orbit coupling rest on a further run, with no atom moved. All the others leave it out. In our tests on four compounds of Pb, formation energies lay 0.12 eV per atom below measured enthalpies on average without the coupling, and 0.03 below with it.", "The hull is built from a list of measured and predicted phases of these elements, in the same method. Most of those were relaxed by a learned potential and then loosely by DFT, which in a few left the potential's cell as it was.", "Without spin–orbit coupling, which lowers free atoms of Tl, Pb, Bi and Po, the cohesive energy is too high.", "A label such as Sn1 counts that element's sites, in the structure's order.", "The formation energy is relative to fcc Pb, grey Sn and trigonal Se.", "Our list of phases has no other structure of this formula, so none was compared.", "Its two gaps alone don't show whether spin–orbit coupling has inverted the bands."], "caution": "Some of these results are doubtful; see the notes after them.", "structure": {"cell": {"a": 8.525, "b": 12.052, "c": 4.259}, "sites": [["Pb", "2a", 0, 0, 0], ["Sn", "2b", 0.5, 0, 0], ["Sn", "4f", 0.25, 0.25, 0.5], ["Se", "4h", 0.2554, 0, 0.5], ["Se", "4i", 0, 0.2527, 0]], "relaxed_in": "r²SCAN+rVV10", "before_relaxation": {"source": "a calculated one from the Alexandria database", "space_group": "Cmmm", "cell": {"a": 8.621, "b": 12.183, "c": 4.304}, "sites": [["Pb", "2a", 0, 0, 0], ["Sn", "2b", 0.5, 0, 0], ["Sn", "4f", 0.25, 0.25, 0.5], ["Se", "4h", 0.2553, 0, 0.5], ["Se", "4i", 0, 0.2527, 0]]}}, "values": {"formation_energy_eV_per_atom": -0.491, "energy_above_hull_meV_per_atom": 35, "cohesive_energy_eV_per_atom": 3.53, "band_gap_eV": 0.0, "states_at_fermi_level_per_eV_per_atom": 0.013, "unenhanced_sommerfeld_coefficient_mJ_per_K2_per_mol_of_atoms": 0.03, "density_g_per_cm3": 6.67, "volume_Å3_per_atom": 27.35, "magnetic_order": "none", "formation_energy_with_spin_orbit_eV_per_atom": -0.461, "band_gap_with_spin_orbit_eV": 0.06, "dimensions_of_bonding": 3, "is_polar": false, "nearest_neighbours_Å": {"Sn–Se": 2.98, "Pb–Se": 3.05}, "neighbours": {"Pb": "6 Se at 3.05 Å [PbSe₆ octahedron]", "Sn1": "6 Se at 2.98 Å [SnSe₆ octahedron]", "Sn2": "6 Se at 3.01 Å [SnSe₆ octahedron]", "Se1": "4 Sn (2 at 2.98 and 2 at 3.01 Å) and 2 Pb at 3.05 Å", "Se2": "5 Sn (1 at 2.98 and 4 at 3.01 Å) and 1 Pb at 3.05 Å"}, "lowest_mixture_of_other_formulas": [{"formula": "SnSe", "space_group": "Pnma", "share_of_atoms": 0.75, "formation_energy_eV_per_atom": -0.478, "structure_is_from": "the Materials Project"}, {"formula": "PbSe", "space_group": "Fm-3m", "share_of_atoms": 0.25, "formation_energy_eV_per_atom": -0.669, "structure_is_from": "the Materials Project"}], "energy_above_that_mixture_meV_per_atom": 35}, "notes_on_the_results": {"notes": ["The states at the Fermi level are averaged over about 0.1 eV. The mesh of k-points doesn't resolve so few, so they and the Sommerfeld coefficient are only rough.", "Through its 6 Se, Pb shares edges with 2 Pb and 10 Sn, and corners with 6 Sn. Through its 6 Se, Sn1 shares edges with 2 Pb and 10 Sn, and corners with 6 Pb. Through its 6 Se, Sn2 shares edges with 4 Pb and 8 Sn, and corners with 6 Sn (Sn–Se–Sn 178 to 179°).", "The relaxed crystal is itself among the listed phases, one from Alexandria.", "No moments survive from a start with parallel spins.", "It has no gap, as the valence and conduction bands overlap, by at least 0.05 eV.", "Its bands, in r²SCAN+rVV10, touch or overlap only slightly, and that functional can close a real gap."], "on_the_method": {"known_error": "On compounds with a large volume per atom in our tests, it missed measured formation enthalpies by 0.06 eV per atom and volumes by 1.7% on average. Its competing phases and elements may have used any of our builds. Put on one zero, their energies agreed within 0.13 meV per atom in nine of ten, but about one magnetic run in fifty ended in another state."}}, "run_times": {"relaxation_and_ground_state": ["The learned potential PET-MAD, first guess at the structure, which DFT may not use (8 atoms): 10 s on 4 vCPUs (AMD EPYC).", "r²SCAN+rVV10 single point, 4 runs (8 atoms): from 12 s (128 k-points, light settings) to 26 s (384 k-points) on 4 vCPUs (Intel Xeon), summing to 81 s.", "r²SCAN+rVV10 relaxation (8 atoms, 180 k-points, 5 steps): 27 s on 16 vCPUs (Intel Xeon).", "r²SCAN+rVV10 single point with band energies, 3 runs (8 atoms, 224 k-points): from 4 s (bands at 46 k-points) to 46 s (bands at 555 k-points) on 16 vCPUs, summing to 60 s.", "r²SCAN+rVV10 single point with band energies, 2 runs (8 atoms, 224 k-points): 21 s (bands at 37 k-points) and 23 s (bands at 28 k-points) on 4 vCPUs (Intel Xeon).", "r²SCAN+rVV10 single point with density of states (8 atoms, 96 k-points, 768-point k-mesh for the density of states): 13 s on 16 vCPUs (Intel Xeon).", "r²SCAN+rVV10+SOC single point with density of states (8 atoms, 96 k-points, 768-point k-mesh for the density of states): 62 s on 16 vCPUs (AMD EPYC).", "r²SCAN+rVV10+SOC single point with band energies, 2 runs (8 atoms, 96 k-points): 6 s (bands at 13 k-points) and 42 s (with a search for the band edges over many further k-points) on 16 vCPUs.", "Together these used 65 vCPU-minutes."]}}